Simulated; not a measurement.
{"formula": "Na6(SO4)2ClF", "space_group": "Fm-3m", "property": "Seebeck coefficient against doping and temperature", "of": {"carriers": "electrons"}, "method": {"name": "Boltzmann equation at a constant relaxation time, on r²SCAN's bands with spin–orbit coupling", "program": "The DFT code and BoltzTraP2 26.3.1", "known_error": "In our only tests with gaps over 1 eV in r²SCAN, on three oxides and TiCoSb, whose gaps reach 2.2 eV, it fell short of all 14 measured coefficients, typically by a third."}, "notes": ["BoltzTraP2 interpolated the bands from 28 k-points that symmetry leaves distinct, and misses further points near the edges by about 1 meV.", "Each mass is that of one parabolic band with as many electrons and the same conductivity or Seebeck coefficient.", "While one sign of carrier conducts, the coefficient depends on how the relaxation time changes with energy, and not on its length. The second set of values has scattering in proportion to the density of states, which in doped crystals missed measurements by more, nearly always falling short, and sometimes had the wrong sign.", "The highest power factor is sought among the dopings of 10¹⁷ to 10²¹ per cm³ that give the coefficient the carriers' own sign, and leave the Fermi level within 0.5 eV of the gap.", "Doping only moves the Fermi level in the static crystal's bands, which is crude at 10²¹ per cm³. Phonon drag and polarons are left out, and whether the crystal can be so doped or so heated isn't calculated.", "The remaining notes are on the crystal's structure and ground state.", "The gap in r²SCAN is typically 20 to 30% too narrow, by our tests."], "caution": "Some of these results are doubtful; see the notes after them.", "structure": {"cell": {"a": 10.037}, "sites": [["Na", "24e", 0.2782, 0, 0], ["S", "8c", 0.25, 0.25, 0.25], ["Cl", "4a", 0, 0, 0], ["O", "32f", 0.3353, 0.3353, 0.3353], ["F", "4b", 0.5, 0.5, 0.5]], "relaxed_in": "r²SCAN", "starting_structure": "a measured one from the Crystallography Open Database"}, "values": {"net_doping_per_cm3": [1e+18, 1e+19, 1e+20, 1e+21], "seebeck_coefficient_microvolt_per_K": {"300 K": [-417, -225, -75, null], "600 K": [-507, -311, -134, null], "900 K": [-560, -363, -177, null]}, "seebeck_coefficient_with_scattering_by_density_of_states_microvolt_per_K": {"300 K": [-368, -182, -50, null], "600 K": [-459, -264, -97, null], "900 K": [-511, -314, -134, null]}, "conductivity_over_relaxation_time_1e18_per_ohm_m_s": {"300 K": [0.05, 0.5, 4.9, null], "600 K": [0.049, 0.49, 4.8, null], "900 K": [0.048, 0.48, 4.7, null]}, "fermi_level_above_the_conduction_band_bottom_eV": {"300 K": [-0.06, 0.01, 0.14, null], "600 K": [-0.17, -0.05, 0.12, null], "900 K": [-0.31, -0.13, 0.09, null]}, "conductivity_mass_in_electron_masses": {"300 K": [0.56, 0.56, 0.58, null], "600 K": [0.57, 0.57, 0.58, null], "900 K": [0.58, 0.59, 0.6, null]}, "seebeck_mass_in_electron_masses": {"300 K": [0.55, 0.55, 0.56, null], "600 K": [0.55, 0.55, 0.56, null], "900 K": [0.56, 0.56, 0.56, null]}, "highest_power_factor_over_relaxation_time_1e10_W_per_m_K2_s": {"300 K": 3.1, "600 K": 8.6, "900 K": 15}, "doping_at_that_power_factor_per_cm3": {"300 K": 4e+19, "600 K": 1e+20, "900 K": 2e+20}, "seebeck_coefficient_at_that_power_factor_microvolt_per_K": {"300 K": -130, "600 K": -131, "900 K": -134}, "gap_of_these_bands_eV": 5.62}, "ground_state": {"method": "r²SCAN", "program": "dft", "energy_above_hull_meV_per_atom": 0, "magnetic_order": "none"}, "notes_on_the_results": {"notes": ["The bands have a gap of 5.62 eV, against a gap of 5.62 eV without spin–orbit coupling.", "Within 0.3 eV of their bottom, the conduction bands have minima at Γ (one valley).", "A null Seebeck coefficient at one doping is where the Fermi level would lie over 0.5 eV beyond the gap, which wasn't calculated."]}, "run_times": {"this_property": ["r²SCAN+SOC single point with band energies, 3 runs (18 atoms, 4×4×4 k-mesh): from 5 s (bands at 2 k-points) to 26 s (bands at 42 k-points) on 16 vCPUs (Intel Xeon), summing to 47 s.", "BoltzTraP2, band interpolation and Boltzmann transport (18 atoms, 7 bands, 28 irreducible k-points): 4 s on 4 vCPUs (AMD EPYC).", "BoltzTraP2, band interpolation and search for valleys (18 atoms, 7 bands, 28 irreducible k-points): 2 s on 4 vCPUs (AMD EPYC).", "Together these used 13 vCPU-minutes."]}}